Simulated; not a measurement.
{"material": "amorphous SiO₂/largely crystalline HfO₂ with an oxide layer of 50% Ti and 50% U", "family": "dipole layers between amorphous silica and largely crystalline hafnia", "design": {"dopant": "U", "codopant": "Ti", "share": 50}, "added_cations_1e14_per_cm2": {"Ti": 3.63, "U": 3.63}, "method": "Learned potentials made this structure. NEP89 quenched the two films, and PET-MAD relaxed them, and then, with every mass set to 25 u, melted the middle of the stack at 5000 K, held it at 3200 K for 4.5 ps, cooled it to 1400 K in 9 ps and then to 100 K, and relaxed it. r²SCAN at 500 eV (PAW, Γ point, dipole correction) then relaxed it for up to 12 steps, towards 0.12 eV/Å. Atoms tagged 0 stayed where the potentials put them, and those tagged 2 moved as one body. The undoped stacks' and crystalline oxides' values were calculated beforehand in the DFT code, with the same PAW files. A threshold shift is the vacuum step of a blank, which is the same stack with a layer of HfO₂, less this stack's.", "check_against_measurements": "This method missed its check: for six elements, differences between mean shifts were 0.32 V off, where 0.25 was allowed and predicting no change gives 0.44. That supports a large change's direction, and not its size. The other quantities are unchecked. Measured with Ti alone, in other stacks: about +0.25 V for 1 nm of its oxide (Maeng et al., Applied Physics Letters 96, 082905, 2010). No measured shift was compared for U.", "limits": "There is no silicon channel, gate metal or fixed charge, and the layer was put at the interface by hand. The potentials have no explicit long-range electrostatics. PET-MAD's energies favour large dipoles more than r²SCAN's do, so it probably exaggerates differences between layers. The slab's free faces can set its gap. The melt's height is fixed by an assumed volume for each oxide, which the added thickness mostly repeats.", "note": "This is one small glass. Its step scatters from glass to glass by 0.6 to 1.2 V, depending on the layer, so only the mean of many is a prediction. A state's shares are as the DFT code divides it among the atoms, and another division would give other shares.", "zero_of_the_shifts": "The blank only adds HfO₂ to HfO₂, which should shift nothing, yet its vacuum step lies 0.26 ± 0.05 V from that of the stack with no layer, for an unknown cause. So the zero of these shifts is unsure by about that much, and those from the blank were mostly more negative than the measured ones. This layer's mean shift is negative from the blank and positive from the stack with no layer, so the calculation doesn't show which way it moves a threshold.", "threshold_shift_of_all_cells_V": {"mean": -0.193, "standard_error": 0.068, "cells": 116, "mean_from_the_stack_with_no_layer": 0.072}, "r2SCAN": {"vacuum_step_hafnia_less_silica_eV": -1.892, "slab_gap_eV": 1.451, "highest_filled_state_shares": {"O": 0.75, "Si": 0.0, "Hf": 0.01, "Ti": 0.02, "U": 0.22}, "lowest_empty_state_shares": {"O": 0.08, "Si": 0.0, "Hf": 0.0, "Ti": 0.0, "U": 0.92}, "threshold_shift_V": 0.615, "largest_force_left_eV_per_angstrom": 0.115, "dopants": {"Ti": {"effective_coordination_number": 4.04, "oxygen_bond_angstrom": 1.848, "share_of_its_oxygens_on_Si": 0.47, "share_of_its_oxygens_on_Hf": 0.35}, "U": {"effective_coordination_number": 4.3, "oxygen_bond_angstrom": 1.985, "share_of_its_oxygens_on_Si": 0.16, "share_of_its_oxygens_on_Hf": 0.63}}, "Si_O_Si_bridges": 40, "oxygens_on_one_Si": 16, "O_O_bonds": 0}, "structure_from_the_learned_potentials": {"cell_angstrom": [10.5, 10.5, 30.0], "elements": "O O O O O O Si O Si Si Si O O O O O Si Si Si O O O O O O Si Si Si O O O Si O O O O Si O O O O Si O O O O Si Si O O Si Si O O Si O O O O O Si Si Si Si O O O Si O O O Si O O Hf O O Hf Hf Hf O O O Hf O O O O Hf O O O Hf O O Hf O O O O Hf O Hf O O Hf O O O O O O Hf Hf Hf O Hf Hf O O O Hf Hf O Hf O O O Hf O Hf O O O O O O O O Hf Hf O O Hf O O O O Ti O O O Ti O O U O Ti U Ti O O U O O O O O O U O O", "tags": "0100011001001011101011011001110111101000011011110111000011000001101010102222111211211221221221212221112212222111221111111222111212112121212222111111111111111111111111111111", "positions_angstrom": [[2.609, 7.785, 8.322], [7.226, 5.19, 11.363], [5.663, 5.964, 8.539], [4.306, 8.141, 6.374], [8.296, 1.01, 6.211], [6.938, 7.808, 12.021], [9.143, 2.369, 11.072], [8.242, 5.737, 7.534], [5.286, 4.387, 8.473], [10.268, 6.75, 12.912], [10.488, 8.053, 6.488], [6.395, 3.799, 7.464], [7.478, 3.962, 17.18], [2.153, 3.563, 5.754], [5.397, 3.806, 9.967], [1.112, 9.675, 9.647], [1.855, 5.775, 11.196], [8.825, 5.439, 6.048], [1.27, 8.118, 9.172], [3.838, 4.085, 7.811], [4.693, 0.853, 10.421], [10.23, 4.25, 16.813], [0.274, 1.742, 6.044], [7.632, 2.645, 10.535], [5.422, 9.851, 12.438], [6.728, 1.001, 6.541], [0.624, 3.317, 6.288], [4.241, 0.366, 11.946], [7.831, 7.096, 9.686], [9.826, 0.921, 10.743], [6.477, 1.127, 8.169], [5.74, 0.206, 9.335], [9.275, 6.571, 14.223], [6.845, 9.899, 10.23], [6.012, 3.256, 12.522], [6.797, 8.0, 7.558], [0.898, 3.422, 9.421], [1.538, 8.068, 5.97], [9.853, 0.628, 8.239], [2.889, 5.972, 6.299], [6.051, 10.086, 6.117], [0.369, 10.478, 15.632], [1.398, 1.856, 9.467], [4.785, 4.361, 5.394], [4.077, 1.512, 13.046], [1.855, 4.53, 10.129], [8.969, 3.843, 17.716], [0.346, 0.595, 9.522], [9.567, 6.902, 5.75], [10.039, 3.494, 10.32], [6.826, 9.422, 11.794], [7.784, 6.685, 11.216], [9.976, 4.324, 5.718], [4.895, 9.647, 8.439], [7.15, 6.618, 8.352], [6.222, 2.207, 5.557], [3.258, 6.027, 11.928], [1.321, 7.122, 10.432], [7.487, 4.775, 5.285], [0.604, 3.731, 7.843], [3.409, 4.463, 6.277], [5.507, 8.925, 7.12], [6.265, 3.812, 5.843], [6.552, 3.728, 11.102], [2.872, 9.955, 12.003], [0.049, 7.833, 8.14], [9.016, 2.419, 12.686], [2.859, 7.511, 6.739], [0.812, 5.575, 12.472], [9.984, 9.557, 6.139], [8.066, 10.144, 12.538], [9.77, 0.587, 6.632], [8.921, 3.611, 22.701], [1.928, 8.862, 22.708], [7.172, 10.275, 23.186], [3.672, 1.216, 24.715], [0.092, 9.993, 21.016], [2.132, 8.895, 20.568], [5.354, 0.794, 20.536], [5.423, 2.363, 24.289], [8.952, 4.828, 19.091], [2.35, 2.886, 16.622], [3.677, 8.907, 24.666], [8.622, 8.942, 20.55], [4.903, 0.531, 18.56], [1.924, 6.14, 22.898], [7.174, 6.466, 24.71], [0.898, 7.379, 20.68], [7.173, 5.025, 23.185], [1.924, 3.612, 22.704], [5.78, 5.751, 19.097], [5.426, 3.609, 22.702], [3.673, 10.275, 23.19], [7.168, 4.756, 21.13], [8.923, 8.86, 22.704], [5.563, 4.673, 16.98], [0.175, 6.466, 24.712], [5.422, 0.888, 22.9], [7.174, 1.217, 24.711], [4.637, 1.602, 16.031], [1.774, 4.833, 16.935], [9.632, 0.623, 14.831], [8.922, 2.363, 24.286], [3.675, 3.658, 24.66], [9.204, 2.467, 18.624], [1.926, 7.611, 24.29], [1.924, 0.89, 22.9], [0.173, 1.218, 24.713], [3.675, 6.464, 24.711], [3.736, 7.854, 20.065], [6.702, 1.318, 14.395], [6.822, 2.352, 20.347], [0.173, 10.277, 23.189], [3.674, 5.025, 23.184], [8.728, 3.403, 20.584], [1.592, 9.793, 18.874], [1.826, 3.315, 20.592], [10.369, 7.049, 16.028], [3.693, 10.272, 21.125], [0.92, 6.599, 17.695], [8.987, 10.212, 19.007], [5.424, 7.612, 24.286], [1.924, 2.363, 24.288], [0.173, 8.908, 24.664], [5.212, 6.876, 20.73], [3.969, 5.127, 21.078], [6.994, 7.662, 20.433], [8.923, 0.887, 22.898], [0.141, 6.096, 19.499], [5.422, 8.86, 22.701], [7.207, 6.974, 15.007], [9.117, 7.469, 19.225], [5.424, 6.137, 22.896], [5.708, 3.888, 15.198], [7.171, 8.908, 24.661], [5.534, 6.381, 14.061], [7.174, 3.659, 24.662], [7.078, 10.246, 21.081], [0.17, 3.659, 24.659], [0.173, 5.027, 23.186], [8.924, 7.612, 24.289], [8.924, 6.139, 22.898], [2.013, 1.859, 19.126], [5.42, 3.873, 20.279], [0.608, 8.132, 13.165], [4.66, 9.408, 16.147], [9.299, 6.865, 11.658], [8.55, 6.807, 16.745], [8.341, 1.022, 13.664], [6.822, 8.704, 18.058], [0.654, 0.86, 16.962], [4.716, 3.39, 18.34], [2.096, 9.152, 13.43], [0.085, 2.24, 20.728], [3.507, 4.061, 13.906], [0.142, 0.722, 19.028], [1.701, 4.575, 19.049], [5.297, 2.571, 14.025], [3.468, 1.652, 17.562], [7.33, 7.096, 18.327], [6.202, 6.553, 16.7], [7.192, 8.864, 15.07], [6.219, 10.225, 16.438], [7.609, 0.699, 16.929], [3.658, 5.361, 16.418], [1.382, 5.882, 15.207], [0.128, 4.708, 21.089], [3.188, 7.881, 14.177], [0.048, 8.956, 16.049], [3.515, 5.893, 14.115], [1.688, 10.413, 14.665], [4.028, 2.421, 20.691]]}, "structure_after_r2SCAN": {"cell_angstrom": [10.5, 10.5, 30.0], "elements": "O O O O O O Si O Si Si Si O O O O O Si Si Si O O O O O O Si Si Si O O O Si O O O O Si O O O O Si O O O O Si Si O O Si Si O O Si O O O O O Si Si Si Si O O O Si O O O Si O O Hf O O Hf Hf Hf O O O Hf O O O O Hf O O O Hf O O Hf O O O O Hf O Hf O O Hf O O O O O O Hf Hf Hf O Hf Hf O O O Hf Hf O Hf O O O Hf O Hf O O O O O O O O Hf Hf O O Hf O O O O Ti O O O Ti O O U O Ti U Ti O O U O O O O O O U O O", "tags": "0100011001001011101011011001110111101000011011110111000011000001101010102222111211211221221221212221112212222111221111111222111212112121212222111111111111111111111111111111", "positions_angstrom": [[2.609, 7.785, 8.322], [7.281, 5.164, 11.369], [5.663, 5.964, 8.539], [4.306, 8.141, 6.374], [8.296, 1.01, 6.211], [6.95, 7.781, 11.991], [9.184, 2.344, 11.081], [8.242, 5.737, 7.534], [5.286, 4.387, 8.473], [10.335, 6.668, 12.899], [10.488, 8.053, 6.488], [6.395, 3.799, 7.464], [7.69, 3.87, 17.205], [2.153, 3.563, 5.754], [5.43, 3.8, 9.967], [1.119, 9.66, 9.652], [1.907, 5.745, 11.162], [8.825, 5.439, 6.048], [1.273, 8.108, 9.172], [3.838, 4.085, 7.811], [4.731, 0.833, 10.441], [10.48, 3.995, 16.859], [0.274, 1.742, 6.044], [7.675, 2.625, 10.539], [5.494, 9.829, 12.446], [6.728, 1.001, 6.541], [0.624, 3.317, 6.288], [4.293, 0.31, 11.947], [7.867, 7.067, 9.679], [9.857, 0.901, 10.742], [6.477, 1.127, 8.169], [5.762, 0.191, 9.33], [9.4, 6.41, 14.234], [6.878, 9.889, 10.22], [6.06, 3.233, 12.513], [6.797, 8.0, 7.558], [0.923, 3.404, 9.41], [1.538, 8.068, 5.97], [9.853, 0.628, 8.239], [2.889, 5.972, 6.299], [6.051, 10.086, 6.117], [0.513, 10.438, 15.664], [1.419, 1.837, 9.444], [4.785, 4.361, 5.394], [4.119, 1.434, 13.079], [1.906, 4.507, 10.095], [9.178, 3.673, 17.732], [0.36, 0.581, 9.508], [9.567, 6.902, 5.75], [10.087, 3.474, 10.345], [6.89, 9.4, 11.778], [7.821, 6.666, 11.209], [9.976, 4.324, 5.718], [4.895, 9.647, 8.439], [7.15, 6.618, 8.352], [6.222, 2.207, 5.557], [3.304, 5.991, 11.925], [1.353, 7.106, 10.436], [7.487, 4.775, 5.285], [0.604, 3.731, 7.843], [3.409, 4.463, 6.277], [5.507, 8.925, 7.12], [6.265, 3.812, 5.843], [6.596, 3.712, 11.086], [2.936, 9.88, 11.992], [0.049, 7.833, 8.14], [9.061, 2.371, 12.701], [2.859, 7.511, 6.739], [0.85, 5.497, 12.416], [9.984, 9.557, 6.139], [8.158, 10.085, 12.521], [9.77, 0.587, 6.632], [9.186, 3.492, 22.719], [2.193, 8.743, 22.726], [7.437, 10.156, 23.204], [3.937, 1.097, 24.733], [0.344, 9.955, 21.015], [2.412, 8.797, 20.579], [5.621, 0.64, 20.556], [5.688, 2.244, 24.307], [9.227, 4.668, 19.105], [2.674, 2.796, 16.642], [3.942, 8.788, 24.684], [8.874, 8.796, 20.554], [5.13, 0.383, 18.589], [2.19, 6.021, 22.916], [7.439, 6.347, 24.728], [1.06, 7.37, 20.635], [7.438, 4.906, 23.203], [2.189, 3.493, 22.722], [5.994, 5.603, 19.136], [5.691, 3.49, 22.72], [3.938, 10.156, 23.208], [7.417, 4.65, 21.142], [9.188, 8.741, 22.722], [5.725, 4.554, 16.998], [0.44, 6.347, 24.731], [5.687, 0.769, 22.919], [7.439, 1.098, 24.729], [4.741, 1.255, 16.111], [1.958, 4.733, 16.912], [9.794, 0.599, 14.856], [9.187, 2.244, 24.304], [3.94, 3.539, 24.678], [9.348, 2.291, 18.672], [2.191, 7.492, 24.308], [2.189, 0.771, 22.918], [0.438, 1.099, 24.731], [3.94, 6.345, 24.729], [3.964, 7.686, 20.128], [6.803, 1.217, 14.348], [7.078, 2.231, 20.375], [0.438, 10.158, 23.207], [3.939, 4.906, 23.202], [8.939, 3.285, 20.605], [1.986, 9.852, 18.933], [2.097, 3.34, 20.603], [10.566, 7.026, 15.968], [3.969, 10.136, 21.148], [1.056, 6.491, 17.64], [9.327, 10.028, 18.977], [5.689, 7.493, 24.304], [2.189, 2.244, 24.306], [0.438, 8.789, 24.682], [5.472, 6.725, 20.765], [4.171, 4.95, 21.098], [7.224, 7.541, 20.505], [9.188, 0.768, 22.916], [0.372, 6.007, 19.485], [5.687, 8.741, 22.72], [7.403, 6.838, 15.039], [9.302, 7.3, 19.247], [5.689, 6.018, 22.914], [5.762, 3.626, 15.301], [7.436, 8.79, 24.679], [5.702, 6.225, 14.146], [7.439, 3.54, 24.68], [7.375, 10.127, 21.083], [0.436, 3.54, 24.678], [0.438, 4.908, 23.204], [9.189, 7.493, 24.307], [9.189, 6.02, 22.917], [2.225, 1.89, 19.145], [5.662, 3.725, 20.298], [0.698, 8.008, 13.291], [4.889, 9.071, 16.291], [9.326, 6.875, 11.689], [8.794, 6.7, 16.747], [8.466, 0.94, 13.673], [7.07, 8.579, 18.144], [0.868, 0.788, 17.016], [4.93, 3.228, 18.356], [2.208, 9.069, 13.438], [0.35, 2.187, 20.73], [3.618, 4.029, 13.875], [0.385, 0.663, 19.109], [1.969, 4.569, 19.036], [5.412, 2.443, 13.981], [3.654, 1.505, 17.647], [7.56, 6.952, 18.339], [6.442, 6.41, 16.758], [7.399, 8.719, 15.054], [6.384, 10.017, 16.5], [7.746, 0.57, 16.917], [3.849, 5.301, 16.392], [1.569, 5.785, 15.196], [0.431, 4.651, 21.105], [3.352, 7.847, 14.164], [0.168, 8.933, 16.118], [3.658, 5.845, 14.092], [1.828, 10.322, 14.69], [4.313, 2.258, 20.698]]}, "run_times": ["melt and quench of 2 cells with the learned potential PET-MAD, 64 runs (172 atoms): 2,239 to 7,518 s each on 4 vCPUs (AMD EPYC, Intel Xeon).", "r²SCAN relaxation, 127 runs (172 atoms): 419 to 7,161 s each on 16 vCPUs (AMD EPYC, Intel Xeon).", "HSE06 single point, 3 runs (172 atoms): 728 to 854 s each on 16 vCPUs (AMD EPYC)."]}